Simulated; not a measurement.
{"formula": "Sr6Ag5Ga", "space_group": "Immm", "property": "optical response and colour of a metal", "method": {"name": "r²SCAN", "program": "dft", "known_error": "In our tests on 21 metals, its reflectance near 633 nm missed the measured one by 4 percentage points in the median, but by 19 to 28 in copper, TiN and AuAl₂, and in an earlier test by 38 in VN."}, "notes": ["The spectrum is that of independent particles, without local fields or spin–orbit coupling. The free electrons' damping isn't calculated, but taken as 0.1 eV. The transitions between bands are smeared by 0.1 eV, and their lifetimes, which would smooth peaks and dips, are left out.", "A reflectance is a flat surface's at normal incidence, and the colour is that of its mirror reflection in daylight. They and ε are means over polarisations. The film is free-standing and has that mean ε, and the sunlight is AM1.5G. The sphere is far smaller than the wavelength, and a value for a range is a mean over photon energy. The dip is the lowest clear local minimum from 390 to 750 nm, and its place is only rough.", "r²SCAN puts the filled d bands of Ag too high, so any transitions from them begin too low, in a true metal by some tenths of an eV.", "The lowest plasmon is taken as the first energy at which ε₁ rises through zero with an ε₂ under 2, or under 5 if that zero is sharp. The strongest peak of energy loss can lie far higher."], "values": {"unscreened_plasma_energy_of_free_electrons_eV": 3.93, "least_unscreened_plasma_energy_over_polarisations_eV": 3.43, "polarisation_of_plasmon_and_onset": "along b", "lowest_plasmon_eV": 7.12, "interband_onset_eV": null, "reflectance_percent": {"450 nm": 50, "550 nm": 40, "633 nm": 41, "650 nm": 43}, "permittivity_at_633_nm": {"ε1": -1.5, "ε2": 6.2}, "dip_in_reflectance": {"wavelength_nm": 580, "reflectance_percent": 38}, "interband_ε2": {"0.5 eV": 77, "0.75 eV": 35, "1 eV": 14, "1.25 eV": 9.5, "1.5 eV": 5.4, "2 eV": 6.3, "3 eV": 6.2, "5 eV": 4.2}, "plasmonic_quality_−ε1/ε2_at_633_nm": 0.24, "colour_CIELAB": {"L*": 70, "a*": 1, "b*": -9, "C*": 9}, "sunlight_absorbed_by_an_opaque_piece_percent": 37, "daylight_through_a_10_nm_film_percent": 46, "width_of_hyperbolic_range_eV": 0.0, "absorption_of_a_small_sphere_in_water_um2_per_um3": {"400 to 700 nm": 34, "700 to 1350 nm": 10}, "mean_interband_ε2_from_800_to_2500_nm": 24}, "structure": {"cell": {"a": 5.498, "b": 7.794, "c": 16.547}, "sites": [["Sr", "4g", 0, 0.2542, 0], ["Sr", "8l", 0, 0.2477, 0.3352], ["Ag", "2b", 0, 0.5, 0.5], ["Ag", "4i", 0, 0, 0.1668], ["Ag", "4j", 0.5, 0, 0.3332], ["Ga", "2c", 0.5, 0.5, 0]], "relaxed_in": "r²SCAN", "starting_structure": "a calculated one from the Alexandria database"}, "ground_state": {"method": "r²SCAN", "program": "dft", "energy_above_hull_meV_per_atom": 65, "magnetic_order": "none"}, "notes_on_the_results": {"notes": ["The free electrons' plasma energy is 3.93 eV (4.0 along a, 4.3 along b and 3.4 along c). The plasmon is given for light polarised along b, where the crystal conducts best. That polarisation's ε₁ first rises through zero at 4.32 eV, but with an ε₂ of 2.2 that is too damped to count as a plasmon. With such a loss a zero counts only if its width is under a fifth of its energy, and this one's width is 0.93 eV. The lowest zero that is sharp, or has little loss, is the plasmon at 7.12 eV. By axis, the lowest plasmons are: 7.12 eV (a zero at 2.11 eV is too damped) along a, 7.12 eV (a zero at 4.32 eV is too damped) along b and 7.19 eV (a zero at 4.29 eV is too damped) along c.", "Up to 8 eV, the mean ε₂ of the transitions between bands has local peaks of 9.7 at 2.4 eV and 4.3 at 5.0 eV. For light polarised along b, the ε₂ of the transitions between bands is already over 1 at 0.3 eV, the lowest energy that is looked at, so no onset is given. A clear window, in which it stays under 1 just above the plasmon, is looked for only where the plasmon lies under 5 eV.", "Between 0.5 and 5 eV, a small sphere of it in water absorbs with its most prominent peak at 3.76 eV, where its cross-section for each volume is 111 μm² per μm³ and ε is −2.3 + 2.9i for the polarisation that absorbs most. The sphere's plasmon needs ε₁ near −3.5 and a small ε₂.", "From 2.11 eV to 2.33 eV, ε₁ is negative for one polarisation and positive for another, and that is the widest of several such stretches. But to count as hyperbolic it has to be larger in size than ε₂ in both, and no such range is 0.05 eV wide. Within that stretch it comes nearest at 2.17 eV, where ε is 0.52 + 7.5i along a, −0.34 + 8.3i along b and −0.54 + 7.8i along c."]}, "run_times": {"this_property": ["r²SCAN single point with independent-particle optics (12 atoms, 200 k-points, 100-point k-mesh for the optics, 212 bands, k·p interpolation between the k-points): 2.1 min on 4 vCPUs (Intel Xeon)."]}}